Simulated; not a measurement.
{"formula": "LaCuSnTeSe2", "space_group": "Cmcm", "property": "Mössbauer parameters", "of": {"nucleus": "119Sn"}, "method": {"name": "r²SCAN+rVV10", "program": "dft", "known_error": "In our tests its isomer shifts missed 27 measured ones by 0.12 mm/s on average, and its splittings were typically a quarter off, and too large for tin(II)."}, "notes": ["The parameters are for atoms at rest. Velocities are for the γ ray of 23.87 keV. The splitting has the sign of eQVzz, for the excited level's tabulated quadrupole moment Q of −132 mb (Stone, IAEA, INDC(NDS)-0833, 2021).", "The isomer shift is against CaSnO₃ or SnO₂, from the density at the nucleus by a straight line that is fitted to the measured shifts of 27 sites. How well it ranks similar crystals hasn't been tested.", "Spin–orbit coupling is left out, which can move the gradients at and beside Sn and Te. In our tests it moved some heavy elements' by next to nothing, and Bi's in Bi₂Se₃ by over half.", "Where the asymmetry is near 1, the signs and Vzz's axis say little.", "The remaining notes are on the crystal's structure and ground state.", "r²SCAN+rVV10 puts Cu's and Ag's filled d levels too high, so such a compound's gap is typically 0.6 to 1.1 eV too narrow, and can close."], "structure": {"cell": {"a": 4.181, "b": 13.525, "c": 11.672}, "sites": [["La", "4a", 0, 0, 0], ["Cu", "4c", 0, 0.4705, 0.25], ["Sn", "4c", 0, 0.7825, 0.25], ["Te", "4c", 0, 0.0936, 0.25], ["Se", "8f", 0, 0.3594, 0.0836]], "relaxed_in": "r²SCAN+rVV10", "starting_structure": "a calculated one from the Open Quantum Materials Database"}, "values": {"sites": {"Sn": {"isomer_shift_mm_per_s": 3.85, "quadrupole_splitting_mm_per_s": -0.25, "Vzz_1e21_V_per_m2": 2.65, "asymmetry": 0.89, "Vzz_axis": "along c"}}}, "ground_state": {"method": "r²SCAN+rVV10", "program": "dft", "energy_above_hull_meV_per_atom": 131, "magnetic_order": "none"}, "notes_on_the_results": {"notes": ["By Löwdin's projections, Sn's valence shell holds 1.92 s and 1.66 p electrons, of which the p orbital along the axis of Vzz holds 0.51 electrons, and the two across it 0.58 each on average. These counts move charge from anions to cations, so they compare only between sites with like neighbours, and to about 0.03 electron. In our tests an imbalance of under 0.2 electron followed the gradient poorly. In a few test crystals an s electron was worth about +3.6 mm/s of shift, and a p electron −0.4."]}, "run_times": {"this_property": ["r²SCAN+rVV10 single point with electric field gradients (12 atoms, 108 k-points): 37 s on 4 vCPUs (AMD EPYC).", "r²SCAN+rVV10 single point (12 atoms, 108 k-points): 50 s on 4 vCPUs (AMD EPYC).", "Together these used 5.8 vCPU-minutes."]}}